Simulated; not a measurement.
{"formula": "CsSb(PO4)2", "space_group": "P-3", "property": "band gap", "method": {"name": "HSE06, without phonons or spin–orbit coupling, but for the values that name the coupling", "program": "dft"}, "notes": ["HSE06's band edges were sought on its k-mesh, at points where the ground state's bands lie at or near their edges, and where its own levels pointed to a narrower gap. So a place that symmetry doesn't fix is usually taken from those bands, and is only rough.", "The change that spin–orbit coupling makes to the gap is from HSE06 made self-consistent with it.", "Coordinates of k are in the reciprocal axes of the conventional cell."], "values": {"band_gap_eV": 5.24, "gap_type": "indirect", "valence_top_at": "A", "conduction_bottom_at": "Γ", "least_direct_gap_eV": 5.37, "least_direct_gap_at": "near k = (0, 0, 0.33)", "band_gap_with_spin_orbit_eV": 5.22, "least_direct_gap_with_spin_orbit_eV": 5.36}, "structure": {"cell": {"a": 4.851, "c": 9.269}, "sites": [["Cs", "1a", 0, 0, 0], ["Sb", "1b", 0, 0, 0.5], ["P", "2d", "1/3", "2/3", 0.3123], ["O", "2d", "1/3", "2/3", 0.1528], ["O", "6g", 0.0551, 0.3498, 0.3745]], "relaxed_in": "r²SCAN", "starting_structure": "a measured one from the Crystallography Open Database"}, "ground_state": {"method": "r²SCAN", "program": "dft", "energy_above_hull_meV_per_atom": 0, "band_gap_eV": 4.1, "band_gap_with_spin_orbit_eV": 4.09, "magnetic_order": "none"}, "notes_on_the_results": {"on_the_method": {"known_error": "In our tests on crystals other than halides to which it gave 4 to 6 eV, HSE06 missed 14 measured band gaps by 0.4 eV on average, nearly always too narrow, and 28 edges of absorption by as much, either way."}}, "run_times": {"this_property": ["HSE06 single point with band energies (12 atoms, 32 k-points, bands at 1 k-point): 11 s on 16 vCPUs (AMD EPYC).", "HSE06+SOC single point with band energies (12 atoms, 32 k-points, bands at 1 k-point): 70 s on 16 vCPUs (AMD EPYC).", "Together these used 22 vCPU-minutes."]}}